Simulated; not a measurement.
{"formula": "Mg3Si2O5(OH)4", "space_group": "P31m", "property": "refractive index and optical absorption", "method": {"name": "r²SCAN+rVV10 by independent particles, moved to HSE06's gap, without excitons, local fields, phonons or spin–orbit coupling", "program": "dft", "known_error": "In our tests on 54 crystals with direct gaps over 1.2 eV, it missed the refractive index measured below the gap by 3% on average, while Abbe numbers were about a quarter too high, and absorption near the edge was often only half the measured."}, "notes": ["Local fields would lower the index and the absorption most for light polarised perpendicular to its layers. In our tests on four layered semiconductors, that index less the one within the layers was 0.2 to 0.6 too high, so a large birefringence may be half the real one, and a small one many times too small or of the wrong sign.", "The onsets share the error of HSE06's gap. In our tests on 19 crystals other than halides to which it gave over 6 eV, HSE06 missed the measured gap, mostly an edge of absorption, by 0.65 eV on average, and was usually too narrow.", "The remaining notes are on the crystal's structure and ground state.", "The gap in r²SCAN+rVV10 is typically 20 to 30% too narrow, by our tests."], "values": {"refractive_index_at_long_wavelengths": 1.54, "electronic_permittivity": 2.38, "refractive_index_at_589_nm": 1.55, "refractive_index_at_589_nm_by_polarisation": {"across c": 1.54, "along c": 1.57}, "birefringence_at_long_wavelengths": 0.029, "birefringence_at_589_nm": 0.029, "abbe_number": 82, "onset_of_direct_absorption_at_1_per_μm_eV": 6.32, "onset_above_band_gap_eV": 0.04, "onset_of_direct_absorption_at_10_per_μm_eV": 8.76, "direct_absorption_at_589_nm_per_μm": 0, "efficiency_of_an_ideal_solar_cell_0.5_μm_thick_by_direct_absorption_percent": 0.0}, "measured": ["Measured on Mg3Si2O5(OH)4 (serpentine): refractive index 1.56 (at 589 nm, single value for birefringent mineral).", "Measured on Mg3Si2O5(OH)4 (antigorite): refractive index 1.57 (single crystal, at 589 nm, mean refractive index).", "Measured on Mg3Si2O5(OH)4 (antigorite): refractive index 1.55 (at 589 nm, single value).", "Measured on Mg3Si2O5(OH)4 (antigorite): refractive index 1.56 (at 589 nm).", "Measured on Mg3Si2O5(OH)4 (antigorite): refractive index 1.57 (single crystal, at 589 nm, mean index).", "Measured on Mg3Si2O5(OH)4 (antigorite): refractive index 1.57 (at 589 nm, single value for birefringent crystal).", "Measured on Mg3Si2O5(OH)4 (chrysotile): refractive index 1.53 (at 589 nm, single value listed).", "Measured: size of the birefringence 0.008 (lizardite, at 589 nm)."], "structure": {"cell": {"a": 5.302, "c": 7.216}, "sites": [["Mg", "3c", 0.3316, 0, 0], ["H", "1a", 0, 0, 0.2891], ["H", "3c", 0.6527, 0, 0.7329], ["Si", "2b", "1/3", "2/3", 0.3837], ["O", "1a", 0, 0, 0.1562], ["O", "2b", "1/3", "2/3", 0.1629], ["O", "3c", 0.5076, 0, 0.4675], ["O", "3c", 0.6656, 0, 0.8657]], "relaxed_in": "r²SCAN+rVV10", "starting_structure": "a measured one from the Crystallography Open Database"}, "ground_state": {"method": "r²SCAN+rVV10", "program": "dft", "energy_above_hull_meV_per_atom": 0, "magnetic_order": "none"}, "notes_on_the_results": {"notes": ["Every transition is moved up by 1.30 eV, which makes the least direct gap 6.28 eV, as in HSE06. That is also its band gap.", "The transition across r²SCAN+rVV10's least direct gap, at Γ, is allowed: its Kane energy 2|p|²/m is 1.83 eV, as a mean over polarisations (2.7 across c and 0.00 along c). That is summed over the 2 transitions within about 0.03 eV of the lowest.", "Some polarisation reaches 1 per μm at 6.30 eV, and at 7.39 eV all of them do, a spread of 1.09 eV. By axis, it is first reached at 6.30 eV across c and 7.39 eV along c.", "Up to 13 eV, the mean ε₂, smoothed, has peaks of 1.8 at 11.2 eV and 2.5 at 12.3 eV."]}, "run_times": {"this_property": ["HSE06 single point with band energies (18 atoms, 48 k-points, bands at 2 k-points): 14 s on 16 vCPUs (AMD EPYC).", "r²SCAN+rVV10 single point with independent-particle optics, 2 runs (18 atoms, 108 k-points): 19 s (1 k-point for the optics, 30 empty bands) and 5.2 min (44 empty bands) on 4 vCPUs (AMD EPYC).", "Together these used 26 vCPU-minutes."]}}